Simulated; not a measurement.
{"formula": "Nb3MoO8", "space_group": "Cm", "property": "lattice thermal conductivity", "of": {"temperature_K": 300}, "method": {"name": "harmonic phonons by finite displacements in r²SCAN+U", "program": "Our DFT code for the forces and phonopy 4.13 for the interpolation, with our own scripts for the force constants and sums", "known_error": "In our tests of r²SCAN, 11 of 136 crystals with a measured structure had an imaginary mode, and in 7 crystals whose lowest mode was at 20i to 73i cm⁻¹, VASP's lay within 9 cm⁻¹ of it."}, "notes": ["Its magnetic state has less symmetry than its space group, as has any distortion that comes with it, which can split modes, and where it makes two kinds of one named point, the softer is listed.", "Wavevectors q are in the reciprocal axes of the conventional cell.", "The remaining notes are on the crystal's structure and ground state.", "The gap in r²SCAN+U may be too narrow, but a U on Mo or W can also open a gap in a crystal that is really a metal.", "r²SCAN+U can choose the wrong magnetic order, or give one to a crystal that really has none."], "caution": "The crystal's structure or ground state is in some doubt; see the notes after the results.", "structure": {"cell": {"a": 12.698, "b": 4.034, "c": 6.819, "beta": 107.48}, "sites": [["Nb", "2a", 0, 0, 0], ["Nb", "2a", 0.097, 0, 0.5804], ["Nb", "2a", 0.3037, 0, 0.0141], ["Mo", "2a", 0.4032, 0, 0.6029], ["O", "2a", 0.0596, 0, 0.2875], ["O", "2a", 0.143, 0, 0.9359], ["O", "2a", 0.2506, 0, 0.6647], ["O", "2a", 0.3416, 0, 0.2897], ["O", "2a", 0.4592, 0, 0.9453], ["O", "2a", 0.5668, 0, 0.5879], ["O", "2a", 0.8321, 0, 0.9772], ["O", "2a", 0.9449, 0, 0.6518]], "relaxed_in": "r²SCAN+U (U = 2.7 eV on Mo)", "starting_structure": "a calculated one from the Alexandria database"}, "values": {"conductivity_W_per_m_K": null}, "ground_state": {"method": "r²SCAN+U", "program": "our DFT code", "energy_above_hull_meV_per_atom": 108, "magnetic_order": "antiferromagnetic", "kind_of_order_is_decided_in_this_method": false}, "notes_on_the_results": {"notes": ["No conductivity was calculated, since the Boltzmann equation needs every phonon to be real.", "There are imaginary modes at 4 of the 8 wavevectors that were calculated. The lowest calculated mode is 210i cm⁻¹ at q = (1/2, 1/2, 1/2). It has 50% of its kinetic energy on O and 49% on Nb. O moves furthest. So the crystal would distort at 0 K, unless zero-point motion prevents it. Heat can make such a structure stable, which harmonic phonons can't show.", "The remaining notes are on the crystal's structure and ground state.", "Started from a learned potential's guess instead, DFT relaxes the crystal into another form, with space group P1 and 13.73 Å³ per atom, which is 19 meV per atom lower, and which the energy above the hull doesn't count.", "The lowest calculated mixture of competing phases rests on the fitted energy of Mo, with which that metal's compounds are usually off by 0.1 eV for each of its atoms, and seldom by over 0.3. Alloys and other metal-rich compounds of Mo are left out in r²SCAN+U, and one of them might lower the mixture.", "In its magnetic order, a distortion strains the crystal by up to 0.2% and shifts atoms by up to 0.02 Å, which is averaged out in the structure that is given."]}, "run_times": {"this_property": ["Our DFT code, r²SCAN+U single point, 325 runs (spin-polarised): from 32 s (24 atoms, 180 k-points) to 5.0 min (48 atoms, 90 k-points) on 16 vCPUs, summing to 9.9 h.", "Our DFT code, PBEsol+U single point, 3 runs (24 atoms, spin-polarised): from 12 s (36 k-points) to 31 s (150 k-points) on 16 vCPUs (AMD EPYC), summing to 56 s.", "Our DFT code, PBEsol+U single point, 2 runs (24 atoms, 3×3×3 k-mesh, spin-polarised, light settings): 18 to 20 s each on 4 vCPUs (AMD EPYC).", "Our DFT code, PBEsol+U search for the lowest filling of the orbitals, 2 runs (24 atoms, 8 k-points, spin-polarised, light settings): 14 to 61 s each on 4 vCPUs (AMD EPYC).", "Our DFT code, PBEsol+U relaxation (24 atoms, 64 k-points, spin-polarised, 9 steps): 96 s on 16 vCPUs (Intel Xeon).", "Our DFT code, PBEsol+U single point with band energies, 3 runs (24 atoms, 150 k-points, spin-polarised): from 49 s (bands at 15 k-points) to 60 s (bands at 126 k-points) on 16 vCPUs (AMD EPYC), summing to 2.7 min.", "Our DFT code, PBEsol+U DFPT permittivity and Born charges with their ground state (24 atoms, 80 k-points, 96-point k-mesh for the field's response in a reduced basis, spin-polarised): 8.5 min on 16 vCPUs (AMD EPYC).", "phonopy, phonon spectrum and thermal properties from given force constants (12 atoms): 6 s on 4 vCPUs (AMD EPYC).", "phonopy, phonon density of states from given force constants (12 atoms): 3 s on 4 vCPUs (AMD EPYC).", "Together these used 163 vCPU-hours."]}}